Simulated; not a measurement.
{"formula": "SrRuO3", "space_group": "C222_1", "property": "phonon spectrum", "method": {"name": "harmonic phonons by finite displacements in r²SCAN", "program": "Our DFT code for the forces and phonopy 4.13 for the interpolation, with our own scripts for the force constants and sums", "known_error": "In our tests of r²SCAN, 11 of 136 crystals with a measured structure had an imaginary mode, and in 7 crystals whose lowest mode was at 20i to 73i cm⁻¹, VASP's lay within 9 cm⁻¹ of it."}, "notes": ["The force constants are from frozen waves at 6 distinct wavevectors, on a superlattice that is at least 11 Å across. The softest waves were calculated again with more k-points.", "The electrons are smeared by 0.15 eV, which weakens any anomaly that comes from the Fermi surface.", "The zone's boundary is listed only where a wave doubles the cell.", "The k-points can move a metal's low modes far: in our tests a denser mesh raised one by half in one metal, and made a large imaginary one real in another.", "The spectrum is that of this magnetic state, and weak moments that the real metal lacks could hide an instability.", "The dispersion's lines are in the reciprocal axes of the conventional cell, and run from Γ up to the wave that doubles the primitive cell. A point with * is interpolated, which is least sure for the lowest branches, and can make a real mode imaginary.", "A negative frequency is an imaginary one.", "Wavevectors q are in the reciprocal axes of the conventional cell. After ≡ comes the shortest equivalent one.", "The remaining notes are on the crystal's structure and ground state.", "Without a U, r²SCAN can turn an insulating oxide or halide with moments into a metal.", "r²SCAN can give a metal moments that are too large, or that the real one lacks, and can choose the wrong order."], "caution": "Some of these results are doubtful; see the notes after them.", "values": {"has_imaginary_modes": null, "most_imaginary_frequency_cm-1": null, "most_imaginary_at": null, "highest_frequency_cm-1": null, "optical_frequencies_at_gamma_cm-1": null, "frequencies_at_zone_boundary_cm-1": null, "dispersion_cm-1": null, "density_of_states": null, "mean_frequency_cm-1": null, "zero_point_energy_meV_per_atom": null, "vibrational_entropy_J_per_K_mol_atoms": null, "isochoric_heat_capacity_J_per_K_mol_atoms": null}, "structure": {"cell": {"a": 5.597, "b": 9.635, "c": 9.388}, "sites": [["Sr", "4a", 0.0328, 0, 0], ["Sr", "4b", 0, 0.3454, 0.25], ["Ru", "8c", 0.0365, 0.3309, 0.8828], ["O", "4a", 0.5765, 0, 0], ["O", "4b", 0, 0.8308, 0.25], ["O", "8c", 0.1731, 0.2492, 0.4723], ["O", "8c", 0.2368, 0.4104, 0.7231]], "relaxed_in": "r²SCAN", "starting_structure": "a calculated one from the Open Quantum Materials Database"}, "ground_state": {"method": "r²SCAN", "program": "our DFT code", "energy_above_hull_meV_per_atom": 27, "magnetic_order": "antiferromagnetic"}, "notes_on_the_results": {"notes": ["There are imaginary modes at 1 of the 6 wavevectors that were calculated. The lowest calculated mode is 22i cm⁻¹ at Γ. It has 49% of its kinetic energy on O, 30% on Ru and 22% on Sr. O moves furthest. So in r²SCAN the crystal would distort at 0 K, but that functional can invent such a mode in a magnetic metal. In our test it gave a stable ferromagnet (hcp Co) a mode of about 250i cm⁻¹ in two codes, where PBEsol has a real one at 266 cm⁻¹. Only one calculated wavevector has an imaginary mode, and a large one, as in that test. So it may well be invented, and no number here counts as a value.", "The sums over the modes don't count as values, since they need every mode to be real. With every imaginary mode taken as a real one of the same size, the sums over the zone give a mean frequency of 306 cm⁻¹, a zero-point energy of 56.9 meV per atom, and at 298 K an entropy of 23.3 and a heat capacity of 20.2 J/(K·mol of atoms). The lowest gap in the spectrum runs from 457 to 538 cm⁻¹.", "It's calculated as a metal, without LO–TO splitting, so if the real crystal has a gap, the top of each band of modes may be too low.", "The forces are those of its calculated antiferromagnetic order at 0 K.", "The remaining notes are on the crystal's structure and ground state.", "The crystal lies 27 meV per atom above another structure of this formula, one from the Materials Project in space group Pnma.", "The ground state leaves out spin–orbit coupling, which is strong on Ru, and can change or remove the moments, and with them the order and any gap."]}, "run_times": {"this_property": ["Our DFT code, r²SCAN single point, 192 runs (spin-polarised): from 40 s (20 atoms, 192 k-points) to 6.4 min (40 atoms, 96 k-points) on 16 vCPUs (AMD EPYC), summing to 7.3 h.", "phonopy, phonon spectrum and thermal properties from given force constants (20 atoms): 2 s on 4 vCPUs (Intel Xeon).", "phonopy, phonon density of states from given force constants (20 atoms): 1 s on 4 vCPUs (Intel Xeon).", "phonopy, phonon dispersion from given force constants (20 atoms): 1 s on 4 vCPUs (Intel Xeon).", "Together these used 117 vCPU-hours."]}}